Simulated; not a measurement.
{"formula": "CuCl2", "space_group": "C2/m", "property": "Bader charges", "method": {"name": "r²SCAN+U+rVV10 (U = 3 eV on Cu), with Bader's analysis of the density", "program": "our DFT code", "known_error": "In our tests on over 100 crystals, our DFT code's and VASP's mean charges of an element differed by 0.01 e in the median, and by about 0.3 e at most, in perchlorates, where our DFT code's match a calculation with all the electrons."}, "notes": ["A Bader charge is not an oxidation state: in a salt it's usually smaller, and in an alloy it also counts how the atoms share the space.", "Our own script averages the atoms' charges, and gives any maximum of the density on a bond between two like atoms of a non-metal or metalloid to those atoms.", "The remaining notes are on the crystal's structure and ground state.", "A non-collinear magnetic order, of which none was calculated, may be lower.", "In our tests on five chlorides and bromides, the gap in r²SCAN with a U was up to 1.5 eV too narrow.", "r²SCAN+U+rVV10 can choose the wrong magnetic order, or give one to a crystal that really has none."], "caution": "The crystal's structure or ground state is in some doubt; see the notes after the results.", "values": {"mean_charges_e": {"Cu": 1.01, "Cl": -0.5}, "mean_basin_volumes_Å3": {"Cu": 10.9, "Cl": 26.2}}, "structure": {"cell": {"a": 6.709, "b": 3.296, "c": 6.517, "beta": 118.4}, "sites": [["Cu", "2a", 0, 0, 0], ["Cl", "4i", 0.2709, 0, 0.7628]], "relaxed_in": "r²SCAN+U+rVV10 (U = 3 eV on Cu)", "starting_structure": "a measured one from the Crystallography Open Database"}, "ground_state": {"method": "r²SCAN+U+rVV10", "program": "our DFT code", "energy_above_hull_meV_per_atom": 0, "magnetic_order": "antiferromagnetic"}, "notes_on_the_results": {"notes": ["The remaining notes are on the crystal's structure and ground state.", "Learned potentials relaxed some other structures of this formula and put them higher, and DFT didn't calculate them, so one may still be lower."]}, "run_times": {"this_property": ["Our DFT code, r²SCAN+U+rVV10 single point with Bader charges (12 atoms, 216 k-points, spin-polarised): 38 s on 16 vCPUs (AMD EPYC)."]}}